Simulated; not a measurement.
{"formula": "GeMoO4", "space_group": "I4_1md", "property": "surface energy and work function", "of": {"face": "(1 0 1)", "terminations": ["O, with MoO2 at 0.27 Å beneath it as cut", "Ge, with O at 0.90 Å beneath it as cut"]}, "method": {"name": "r²SCAN on a slab", "program": "dft", "known_error": "In our r²SCAN tests on four faces of Fe and Ni, work functions were 0.25 to 1.0 eV too low, and Fe's mean surface energy matched measurement; other magnets' are untested."}, "notes": ["The slab was started in the crystal's magnetic order, and no other was tried at the face.", "The surface stress is rough: in our test on one face of a metal, it went from 0.8 to 1.9 N/m with the mesh and the thickness.", "The moments are sizes, for each element's outermost atoms, however deep those lie. Each is within a sphere whose radius is about 0.4 of its atom's shortest bond, so a change in that bond at the face changes the value by that alone.", "The cut breaks 14.2 Ge–O (1.90 to 1.95 Å) and 3.5 Mo–O (2.01 Å) bonds per nm², for the two new faces together.", "The slab's two sides differ, so its energy and stress are their means, and any pair of numbers is in the order of the terminations.", "The slab's atoms weren't shaken in DFT, so any distortion that orders the orbitals at the face may have been missed. In our tests with a U on six faces whose ions have a choice of orbitals, shaking lowered two surface energies, by 12 and 23%.", "The slab is bare and stoichiometric. A learned potential (PET-OMat) chose its cut and starting positions, from which r²SCAN relaxed it, with its middle held. A reconstruction may have been missed, and no other thickness was tried.", "The remaining notes are on the crystal's structure and ground state.", "Without a U, r²SCAN can turn an insulating oxide or halide with moments into a metal.", "r²SCAN can give a metal moments that are too large, or that the real one lacks, and can choose the wrong order."], "caution": "Some of these results are doubtful; see the notes after them.", "values": {"mean_surface_energy_J_per_m2": 0.92, "work_function_eV": [5.25, 4.51], "mean_tensile_surface_stress_averaged_over_directions_N_per_m": 1.1, "outer_atoms_move_out_from_slab_middle_A": [{"O": -0.3}, {"Ge": -0.01}], "moment_within_spheres_of_topmost_atoms_μB": [{"Mo": 0.47}, {"Mo": 0.93}], "their_moment_within_spheres_in_the_crystal_μB": [{"Mo": 1.09}, {"Mo": 1.09}]}, "structure": {"cell": {"a": 6.395, "c": 6.098}, "sites": [["Ge", "4a", 0, 0, 0], ["Mo", "4a", 0, 0, 0.4977], ["O", "8b", 0, 0.3047, 0.016], ["O", "8b", 0, 0.3077, 0.4873]], "relaxed_in": "r²SCAN", "starting_structure": "a calculated one from the Alexandria database", "slab": {"atoms": 36, "thickness_A": 13.2, "surface_cell": {"a": 5.45, "b": 5.45, "gamma": 108.2}}}, "ground_state": {"method": "r²SCAN", "program": "dft", "energy_above_hull_meV_per_atom": 83, "magnetic_order": "ferromagnetic"}, "notes_on_the_results": {"notes": ["In r²SCAN+U (U = 2.7 eV on Mo) the crystal has a gap of 0.42 eV. Here it's relaxed and cut without the U, which our slabs keep only for closed shells, or for magnets with a clear gap. The slab's d or f electrons may still have settled in other orbitals than the crystal's, which isn't checked directly."]}, "run_times": {"this_property": ["The learned potential PET-OMat, first guess at the structure, which DFT may not use (12 atoms): 10 s on 4 vCPUs (AMD EPYC).", "The learned potential PET-OMat, screening and relaxations of candidate slabs, 3 runs (at most 96 atoms): from 86 s (1 face) to 5.8 min (13 faces) on 16 vCPUs (AMD EPYC), summing to 9.0 min.", "r²SCAN relaxation in a fixed cell, 4 runs (spin-polarised, cell with vacuum): from 96 s (36 atoms, 49 k-points, 9 steps) to 2.2 min (36 atoms, 49 k-points, 7 steps) on 16 vCPUs (AMD EPYC), summing to 7.8 min.", "r²SCAN single point, 7 runs (spin-polarised): from 51 s (12 atoms, 1,500 k-points) to 2.5 min (36 atoms, 100 k-points, cell with vacuum) on 16 vCPUs (AMD EPYC), summing to 12 min.", "r²SCAN single point with band energies (36 atoms, 100 k-points, bands at 38 k-points, spin-polarised, cell with vacuum): 2.9 min on 16 vCPUs (AMD EPYC).", "Together these used 8.4 vCPU-hours.", "These runs were for 4 cuts of its faces together."]}}